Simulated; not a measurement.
{"formula": "Y2Co3Ga", "space_group": "P6_3/mmc", "property": "relaxed structure and formation energy", "method": {"name": "r²SCAN", "program": "dft", "known_error": "On magnetic metals in our tests, it missed measured formation enthalpies by 0.08 eV per atom and volumes by 2% on average. Its competing phases and elements may have used any of our builds. Put on one zero, their energies agreed within 0.13 meV per atom in nine of ten, but about one magnetic run in fifty ended in another state."}, "notes": ["A learned potential took the relaxation's first steps, and DFT finished it. No distortion of lower symmetry was looked for, except any that an order of spins or orbitals brings, so the crystal may be unstable against one.", "The hull is built from a list of measured and predicted phases of these elements, in the same method. Most of those were relaxed by a learned potential and then loosely by DFT, which in a few left the potential's cell as it was.", "In our tests the cohesive energies of 22 transition metals missed by 0.4 eV per atom on average, and a compound carries its elements' errors in proportion.", "The states at the Fermi level are averaged over about 0.1 eV.", "The formation energy is relative to hcp Y (ferromagnetic in r²SCAN, unlike the real metal; the moments lower that metal by about 40 meV per Y atom), ferromagnetic fcc Co (lower in r²SCAN than its usual form) and α-Ga.", "Our list of phases has no other structure of this formula, so none was compared.", "r²SCAN puts the magnetic metals Cr, Fe and Co too low in energy beside many of their compounds, so one that has been made can seem unstable, most of all where that element is among its competing phases. In our tests, the formation energies of CoSb, Co₂P, Zr₂Co, HfCo₂, FeGe, FeSi and Cr₃Si lay about 0.1 to 0.2 eV per atom above measured ones, but those of Pt's alloys with Cr or Fe (CrPt₃, FePt, FePt₃ and Fe₃Pt) lay about as far below.", "r²SCAN can give a metal moments that are too large, or that the real one lacks, and can choose the wrong order."], "values": {"formation_energy_eV_per_atom": -0.272, "energy_above_hull_meV_per_atom": 70, "cohesive_energy_eV_per_atom": 4.48, "band_gap_eV": 0.0, "states_at_fermi_level_per_eV_per_atom": 0.47, "unenhanced_sommerfeld_coefficient_mJ_per_K2_per_mol_of_atoms": 1.1, "density_g_per_cm3": 7.08, "volume_Å3_per_atom": 16.59, "magnetic_order": "ferromagnetic", "kind_of_order_is_decided_in_this_method": true, "net_moment_μB_per_formula_unit": 3.98, "dimensions_of_bonding": 3, "is_polar": false, "nearest_neighbours_Å": {"Co–Co": 2.48, "Co–Ga": 2.66, "Y–Co": 3.01}, "neighbours": {"Y": "9 Co (6 at 3.01 and 3 at 3.13 Å), 3 Ga at 3.03 Å and 4 Y (1 at 3.13 and 3 at 3.21 Å)", "Co": "4 Co (2 at 2.48 and 2 at 2.66 Å), 2 Ga at 2.66 Å and 6 Y (4 at 3.01 and 2 at 3.13 Å) [icosahedron]", "Ga": "6 Co at 2.66 Å and 6 Y at 3.03 Å [icosahedron]"}, "lowest_mixture_of_other_formulas": [{"formula": "Y3Co8", "space_group": "Im-3m", "share_of_atoms": 0.587, "formation_energy_eV_per_atom": -0.14, "structure_is_by_analogy": true}, {"formula": "YGa", "space_group": "Cmcm", "share_of_atoms": 0.333, "formation_energy_eV_per_atom": -0.764, "structure_is_from": "the Materials Project"}, {"formula": "YCo11", "space_group": "I4_1/amd", "share_of_atoms": 0.08, "formation_energy_eV_per_atom": -0.06, "structure_is_from": "our own calculations"}], "energy_above_that_mixture_meV_per_atom": 70}, "structure": {"cell": {"a": 5.137, "c": 8.709}, "sites": [["Y", "4f", "1/3", "2/3", 0.0702], ["Co", "6h", 0.8275, 0.655, 0.25], ["Ga", "2a", 0, 0, 0]], "relaxed_in": "r²SCAN", "before_relaxation": {"source": "a calculated one from the Alexandria database", "space_group": "P6_3/mmc", "cell": {"a": 5.24, "c": 8.119}, "sites": [["Y", "4f", "1/3", "2/3", 0.0649], ["Co", "6h", 0.8263, 0.6526, 0.25], ["Ga", "2a", 0, 0, 0]]}}, "run_times": {"relaxation_and_ground_state": ["The learned potential PET-OMat, first guess at the structure, which DFT may not use (12 atoms): 9 s on 4 vCPUs (Intel Xeon).", "r²SCAN single point, 7 runs (12 atoms): from 10 s (75 k-points, spin-polarised) to 25 s (320 k-points, spin-polarised, light settings) on 4 vCPUs (AMD EPYC), summing to 2.0 min.", "r²SCAN single point, 13 runs (spin-polarised): from 15 s (12 atoms, 320 k-points, light settings) to 36 s (12 atoms, 480 k-points) on 16 vCPUs (AMD EPYC), summing to 4.7 min.", "r²SCAN relaxation, 4 runs (spin-polarised): from 11 s (12 atoms, 320 k-points, 2 steps) to 55 s (12 atoms, 320 k-points, 7 steps) on 16 vCPUs (AMD EPYC), summing to 2.1 min.", "r²SCAN single point with band energies (12 atoms, 600 k-points, bands at 125 k-points, spin-polarised): 24 s on 16 vCPUs (AMD EPYC).", "Together these used 2.1 vCPU-hours."]}}